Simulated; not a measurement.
{"formula": "AgNb2O6", "space_group": "P2_1/c", "property": "refractive index and optical absorption", "method": {"name": "r²SCAN by independent particles, moved to HSE06's gap, without excitons, local fields, phonons or spin–orbit coupling", "program": "dft", "known_error": "We have no test on magnets, and in our tests on 54 other crystals with direct gaps over 1.2 eV, it missed the refractive index measured below the gap by 3% on average."}, "notes": ["The onsets share the error of HSE06's gap. We have no test on such magnets, and in our tests on 44 magnetic insulators of 3d metals HSE06 missed the measured gap by 0.7 eV on average.", "The remaining notes are on the crystal's structure and ground state.", "r²SCAN can choose the wrong magnetic order, or give one to a crystal that really has none."], "caution": "Some of these results are doubtful; see the notes after them.", "values": {"refractive_index_at_long_wavelengths": 2.74, "electronic_permittivity": 7.53, "refractive_index_at_589_nm": 2.14, "refractive_index_at_589_nm_by_polarisation": {"along b": 2.18, "at 8° from a": 2.31, "nearly perpendicular to the ab plane": 2.19}, "birefringence_at_long_wavelengths": 0.427, "birefringence_at_589_nm": 0.124, "abbe_number": null, "onset_of_direct_absorption_at_1_per_μm_eV": 1.94, "onset_above_band_gap_eV": 0.02, "onset_of_direct_absorption_at_10_per_μm_eV": 1.96, "direct_absorption_at_589_nm_per_μm": 77, "efficiency_of_an_ideal_solar_cell_0.5_μm_thick_by_direct_absorption_percent": 23.7}, "structure": {"cell": {"a": 4.847, "b": 4.867, "c": 10.472, "beta": 115.19}, "sites": [["Ag", "2a", 0, 0, 0], ["Nb", "4e", 0.3241, -0.0117, 0.33], ["O", "4e", 0.028, 0.1841, 0.8182], ["O", "4e", 0.3171, 0.6793, 0.9968], ["O", "4e", 0.4125, 0.2545, 0.7004]], "relaxed_in": "r²SCAN", "starting_structure": "a calculated one from the Open Quantum Materials Database"}, "ground_state": {"method": "r²SCAN", "program": "dft", "energy_above_hull_meV_per_atom": 53, "magnetic_order": "antiferromagnetic"}, "notes_on_the_results": {"notes": ["Every transition is moved up by 1.26 eV, which makes the least direct gap 1.94 eV, as in HSE06. The band gap in HSE06 is 1.92 eV, and without phonons nothing is absorbed between the two.", "The transition across r²SCAN's least direct gap is weak: its Kane energy 2|p|²/m is 0.13 eV, as a mean over polarisations. No transition at that point up to 3.0 eV higher has a mean Kane energy of 1 eV. But absorption is strong just above that gap, so the transition across the least direct gap doesn't describe the edge.", "Up to 9 eV, the mean ε₂, smoothed, has peaks of 17 at 2.0 eV, 2.1 at 3.1 eV, 5.2 at 4.5 eV and 6.8 at 5.9 eV.", "Light of 589 nm lies above the direct gap, so the index there is the real part of a complex one, which we haven't tested and which can change fast with the wavelength. The mean index doesn't rise from 656 nm to 486, where it is 4.26 and 1.84, so it has no Abbe number.", "Sunlight (AM1.5G) offers 16.5 mA/cm² above the band gap of 1.92 eV, of which a film 500 nm thick on a mirror, with no reflection at its front, absorbs 15.9. With only the radiative loss of a perfect absorber with that gap, a film's efficiency would be 23.7%. That is as uncertain as the absorption near the edge.", "The shift exceeds the gap that it corrects, so the strength of the absorption near the edge is uncertain. Where that absorption is strong, the index is uncertain too, even at long wavelengths. In a magnet one shift for all transitions is crude, and those within an ion's own shell, which colour many such crystals, are missing.", "The remaining notes are on the crystal's structure and ground state.", "Without a U, the gap in r²SCAN of a compound with moments on an open d shell can be several times too narrow."]}, "run_times": {"this_property": ["HSE06 single point with band energies (36 atoms, 30 k-points, bands at 5 k-points, spin-polarised): 13 min on 32 vCPUs (AMD EPYC).", "r²SCAN single point with independent-particle optics, 2 runs (36 atoms, 200 k-points, spin-polarised): 2.0 min (1 k-point for the optics, 85 empty bands) and 96 min (140 empty bands) on 16 vCPUs (Intel Xeon).", "Together these used 33 vCPU-hours."]}}